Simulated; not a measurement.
{"formula": "Sr3Zn4", "space_group": "Cmcm", "property": "Bader charges", "method": {"name": "r²SCAN, with Bader's analysis of the density", "program": "our DFT code", "known_error": "In our tests on over 100 crystals, our DFT code's and VASP's mean charges of an element differed by 0.01 e in the median, and by about 0.3 e at most, in perchlorates, where our DFT code's match a calculation with all the electrons."}, "notes": ["Sites are numbered by element in the order of the structure's list, and are given only where an element's atoms differ by 0.05 e or more.", "A Bader charge is not an oxidation state: in a salt it's usually smaller, and in an alloy it also counts how the atoms share the space.", "Our own script averages the atoms' charges, and gives any maximum of the density on a bond between two like atoms of a non-metal or metalloid to those atoms.", "Electrons between the atoms, as in an electride, count as an atom's unless the density has a maximum there."], "caution": "The crystal's structure or ground state is in some doubt; see the notes after the results.", "values": {"mean_charges_e": {"Sr": 1.23, "Zn": -0.92}, "charges_of_unlike_sites_e": {"Zn1": -0.82, "Zn2": -1.3, "Zn3": -0.78}, "mean_basin_volumes_Å3": {"Sr": 23.2, "Zn": 30.4}}, "structure": {"cell": {"a": 4.577, "b": 11.466, "c": 14.569}, "sites": [["Sr", "4c", 0, 0.0254, 0.25], ["Sr", "8f", 0, 0.263, 0.6045], ["Zn", "4a", 0, 0, 0], ["Zn", "4c", 0, 0.3314, 0.25], ["Zn", "8f", 0, 0.449, 0.0814]], "relaxed_in": "r²SCAN", "starting_structure": "a calculated one from the Alexandria database"}, "ground_state": {"method": "r²SCAN", "program": "our DFT code", "energy_above_hull_meV_per_atom": 18, "magnetic_order": "none"}, "notes_on_the_results": {"notes": ["The remaining notes are on the crystal's structure and ground state.", "Another structure of this formula, one built by analogy with a form of Sr₃Ga₄, in space group Immm, lies 13 meV per atom below the crystal."]}, "run_times": {"this_property": ["Our DFT code, r²SCAN single point with Bader charges (14 atoms, 288 k-points): 17 s on 16 vCPUs (AMD EPYC)."]}}